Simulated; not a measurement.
{"formula": "Ca5Co2N6", "space_group": "C2/c", "property": "Bader charges", "method": {"name": "r²SCAN, with Bader's analysis of the density", "program": "our DFT code", "known_error": "In our tests on over 100 crystals, our DFT code's and VASP's mean charges of an element differed by 0.01 e in the median, and by about 0.3 e at most, in perchlorates, where our DFT code's match a calculation with all the electrons."}, "notes": ["Sites are numbered by element in the order of the structure's list, and are given only where an element's atoms differ by 0.05 e or more.", "A Bader charge is not an oxidation state: in a salt it's usually smaller, and in an alloy it also counts how the atoms share the space.", "Our own script averages the atoms' charges, and gives any maximum of the density on a bond between two like atoms of a non-metal or metalloid to those atoms.", "The remaining notes are on the crystal's structure and ground state.", "r²SCAN can choose the wrong magnetic order, or give one to a crystal that really has none."], "caution": "The crystal's structure or ground state is in some doubt; see the notes after the results.", "values": {"mean_charges_e": {"Ca": 1.46, "Co": 1.1, "N": -1.58}, "charges_of_unlike_sites_e": {"Ca1": 1.45, "Ca2": 1.49, "Ca3": 1.43, "N1": -1.62, "N2": -1.69, "N3": -1.43}, "mean_basin_volumes_Å3": {"Ca": 12.9, "Co": 9.6, "N": 17.2}}, "structure": {"cell": {"a": 9.979, "b": 6.065, "c": 12.632, "beta": 102.53}, "sites": [["Ca", "4e", 0, 0.133, 0.25], ["Ca", "8f", 0.0672, 0.2418, 1.0007], ["Ca", "8f", 0.158, 0.3928, 0.7247], ["Co", "8f", 0.2233, 0.3693, 0.427], ["N", "8f", 0.049, 0.4624, 0.3719], ["N", "8f", 0.1427, 0.0337, 0.6451], ["N", "8f", 0.2214, 0.0556, 0.4269]], "relaxed_in": "r²SCAN", "starting_structure": "a calculated one from the Materials Project"}, "ground_state": {"method": "r²SCAN", "program": "our DFT code", "energy_above_hull_meV_per_atom": 83, "magnetic_order": "antiferromagnetic"}, "notes_on_the_results": {"notes": ["The remaining notes are on the crystal's structure and ground state.", "Without a U, the gap in r²SCAN of a compound with moments on an open d shell can be several times too narrow."]}, "run_times": {"this_property": ["Our DFT code, r²SCAN single point with Bader charges (52 atoms, 60 k-points, spin-polarised): 2.0 min on 16 vCPUs (AMD EPYC)."]}}